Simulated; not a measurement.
{"formula": "Pd3Zn5", "space_group": "Cmmm", "property": "surface energy and work function", "of": {"face": "(2 2 1)", "termination": "PdZn, with PdZn3 at 0.14 Å beneath it as cut"}, "method": {"name": "r²SCAN on a slab", "program": "dft", "known_error": "In our r²SCAN tests, work functions were 0.2 eV too low on average and up to 0.7 (37 faces of 16 crystals), and five elements' mean surface energies within 21% of measurement; compounds' are untested."}, "notes": ["The surface stress is rough: in our test on one face of a metal, it went from 0.8 to 1.9 N/m with the mesh and the thickness.", "The cut breaks 27.6 Pd–Zn (2.57 to 2.76 Å), 15.8 Zn–Zn (2.64 to 2.90 Å) and 3.9 Pd–Pd (2.90 Å) bonds per nm², for the two new faces together.", "The slab is bare and stoichiometric. A learned potential (PET-OMat) chose its cut and starting positions, from which r²SCAN relaxed it. A reconstruction may have been missed, and no other thickness was tried."], "caution": "The crystal's structure or ground state is in some doubt; see the notes after the results.", "structure": {"cell": {"a": 7.423, "b": 7.535, "c": 4.006}, "sites": [["Pd", "2a", 0, 0, 0], ["Pd", "4h", 0.2833, 0, 0.5], ["Zn", "2b", 0.5, 0, 0], ["Zn", "4e", 0.25, 0.25, 0], ["Zn", "4j", 0, 0.2211, 0.5]], "relaxed_in": "r²SCAN", "starting_structure": "a calculated one from the Alexandria database", "slab": {"atoms": 40, "thickness_A": 11.0, "surface_cell": {"a": 5.29, "b": 9.6, "gamma": 89.5}}}, "values": {"surface_energy_J_per_m2": 1.19, "work_function_eV": 4.69, "tensile_surface_stress_averaged_over_directions_N_per_m": 2.6, "outer_atoms_move_out_from_slab_middle_A": {"Zn": 0.04, "Pd": -0.2}}, "ground_state": {"method": "r²SCAN", "program": "dft", "energy_above_hull_meV_per_atom": 18, "magnetic_order": "none"}, "notes_on_the_results": {"notes": ["The remaining notes are on the crystal's structure and ground state.", "Learned potentials relaxed some other structures of this formula and put them higher, and DFT didn't calculate them, so one may still be lower."]}, "run_times": {"this_property": ["The learned potential PET-OMat, first guess at the structure, which DFT may not use (8 atoms): 11 s on 4 vCPUs (AMD EPYC).", "The learned potential PET-OMat, screening and relaxations of candidate slabs, 3 runs (at most 112 atoms): from 24 s (1 face) to 4.4 min (12 faces) on 16 vCPUs (AMD EPYC), summing to 5.9 min.", "r²SCAN relaxation in a fixed cell, 4 runs (cell with vacuum): from 33 s (40 atoms, 28 k-points, 4 steps) to 66 s (48 atoms, 35 k-points, 5 steps) on 16 vCPUs (AMD EPYC), summing to 2.9 min.", "r²SCAN single point, 8 runs: from 14 s (8 atoms, 2,057 k-points) to 1.8 min (40 atoms, 66 k-points, cell with vacuum) on 16 vCPUs, summing to 6.4 min.", "Together these used 4.1 vCPU-hours.", "These runs were for 4 cuts of its faces together."]}}